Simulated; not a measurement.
{"formula": "Rh2PdAl8", "space_group": "P-1", "property": "orbital make-up of the electronic states", "method": {"name": "r²SCAN, with Löwdin's projections of the states", "program": "our DFT code", "known_error": "In our tests on 61 crystals, our DFT code and VASP agreed within 0.05 eV on a centre and 1 point on a share nine times in ten, but another choice of orbitals often changes a share by 10 to 60% of itself, and typically moves a centre by 0.1 eV, or by 0.3 for an early metal's d and 0.7 for a metal's p."}, "notes": ["Our DFT code projects the states on free atoms' orbitals, made orthogonal by Löwdin's method, and our own script averages over energy, so counts and shares are approximate.", "A shell's centre is the mean energy of the middle 80% of its filled states, over all its element's atoms, and its marks are the means around their 10% and 90% points. Its count includes its share of the bonds, so a formally empty shell has one too.", "Energies are from the Fermi level, and states are counted down to −12 eV, or −17 for Al 3p. A shell may have gaps between its marks, so its centre is a mean and needn't be a level. Weight in a distant band can pull a mark far out, and the centre too.", "Densities of states are of both spins, and are converged to about 5%, except beside narrow peaks and in dips. Those at the Fermi level are averaged over about 0.1 eV, so beside a steep edge they take in its tail.", "The rest of the states lies in shells that aren't named, such as most elements' outer s, or in no orbital, as between the atoms. Most metals' empty p shells aren't projected on, so their neighbours' counts and shares take in part of that weight.", "The remaining notes are on the crystal's structure and ground state.", "The crystal's structure is within 0.1 Å of space group C2/m."], "structure": {"cell": {"a": 4.724, "b": 5.19, "c": 7.632, "alpha": 69.57, "beta": 72.04, "gamma": 89.06}, "sites": [["Rh", "2i", 0.3394, 0.3377, 0.3244], ["Pd", "1a", 0, 0, 0], ["Al", "2i", 0.1726, 0.4339, 0.6422], ["Al", "2i", 0.1803, 0.9232, 0.6444], ["Al", "2i", 0.252, 0.438, -0.0008], ["Al", "2i", 0.3972, 0.8954, 0.2084]], "relaxed_in": "r²SCAN", "starting_structure": "a calculated one from the Alexandria database"}, "values": {"filled_shells": {"Rh 4d": {"electrons_per_atom": 8.5, "centre_eV": -3.12, "lower_mark_eV": -5.0, "upper_mark_eV": -1.5}, "Pd 4d": {"electrons_per_atom": 9.3, "centre_eV": -4.04, "lower_mark_eV": -5.8, "upper_mark_eV": -2.3}, "Al 3p": {"electrons_per_atom": 2.1, "centre_eV": -3.99, "lower_mark_eV": -8.1, "upper_mark_eV": -0.7}}, "states_at_the_fermi_level_per_eV_per_atom": 0.31, "mean_states_per_eV_per_atom_in_ranges_from_the_fermi_level": {"−1.5 to 0 eV": 0.44, "−0.3 to 0 eV": 0.39, "0 to 0.3 eV": 0.26, "0 to 1.5 eV": 0.22}, "shares_at_the_fermi_level_percent": {"Al 3p": 62, "Rh 4d": 12, "Pd 4d": 4, "the rest": 22}, "states_at_the_fermi_level_per_eV_per_atom_of_its_element": {"Rh 4d": 0.2, "Pd 4d": 0.14, "Al 3p": 0.26}}, "ground_state": {"method": "r²SCAN", "program": "our DFT code", "energy_above_hull_meV_per_atom": 101, "magnetic_order": "none"}, "notes_on_the_results": {"notes": ["Within 1.5 eV of the Fermi level the density of states, per eV and atom and averaged over about 0.1 eV, is highest (0.54) at the lower end of that range. Within 1.5 eV of the Fermi level it is lowest (0.19) at +0.45 eV."]}, "run_times": {"this_property": ["Our DFT code, r²SCAN single point with density of states (11 atoms, 384 k-points, 2,100-point k-mesh for the density of states): 40 s on 16 vCPUs (AMD EPYC)."]}}